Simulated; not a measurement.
{"material": "amorphous P₀.₈Y₀.₂O₂.₃ on 3C-SiC", "family": "amorphous insulators on silicon, germanium and other cubic channels", "design": {"channel": "3C-SiC", "host": "P", "guest": "Y", "share": 0.2, "nitrogen": 0}, "what": "one periodic stack of amorphous P₀.₈Y₀.₂O₂.₃ and 3C-SiC(001), with two interfaces", "formula": "Y5C60O80P21Si70", "method": "A stack is periodic, with two abrupt interfaces on 3C-SiC(001), and has no native oxide, interlayer, hydrogen or fixed charge. Both of the channel's faces end in Si. The insulator has just enough extra anions to take the electrons of the faces' cut bonds. The insulator was melted and quenched between the faces by the learned potential PET-MAD, with every mass set to 25 u, under restraints that keep the channel whole, its back bonds free of anions, the anions apart and the film unpolarised. Then r²SCAN relaxed it for up to about eight steps at one k-point, with the channel's inner planes held, and lined up the two sides by the potentials at their atoms. The insulator's edges are medians over 6 cells of the glass alone, which PET-MAD quenched and r²SCAN relaxed. They are from PBE0 with 1/ε∞ of exact exchange, in one snapshot of PET-MAD's zero-point and 300 K vibrations. The channel's edges are HSE06's at r²SCAN's lattice, with the valence edge raised as spin–orbit coupling raises r²SCAN's. The code is our DFT code, but for the channel's lattice and spin–orbit shift and the glass's ε∞, which are VASP's.", "check_against_measurements": {"summary": "This method failed its check, against internal photoemission from one group on 12 channels and photoemission from seven groups on silicon. Between channels, a change in the insulator's conduction edge over the channel's valence edge was 0.68 eV off (root mean square), where 0.5 was allowed and predicting no change gives 0.70. A change of insulator was 0.69 eV off for electrons, against 0.64, and 0.87 for holes, against 0.92. Without silica, both were about twice as far off as predicting no change. Against internal photoemission, the conduction edges of insulators other than silica lay 0.5 eV too low on silicon, on average, and 0.5 eV too high on germanium. Barriers for holes were 0.7 eV too high on average, and Al₂O₃'s and HfO₂'s on silicon 0.9 to 2.3 eV too high. Nine of the alloy channels weren't compared, SiGe among them. The channel's gap, which the barrier for electrons subtracts, is unchecked, as are the density, the permittivity and the bonds.", "properties": {}}, "caveats": ["The potential feels no long-range field, and it sets where the ions near the interface end up, and so the interface's dipole. Melting eight pairs again in r²SCAN moved their mean barriers by up to 0.7 eV, and the standard errors leave that out.", "A stack has a gap if r²SCAN gives it over 0.3 eV at its one k-point. The others are averaged in, and the mean is unsound if they are the majority.", "By our own rule, a cell is partly crystallised if its cations' strongest Bragg peak is over half a perfect crystal's. Glassy ones have 0.15 to 0.4 of it, and some lie between.", "The hybrid's gaps of these glasses can miss those of real films by about 2 eV either way. Silica's is 9.9 eV against a measured 8.9 (Afanas'ev and Stesmans, 2000)."], "this_stack": {"electron_barrier_ev": 3.102, "hole_barrier_ev": 3.95, "r2scan_gap_at_one_k_point_ev": 0.069}, "mean_of_all_stacks": {"electron_barrier_ev": 3.968, "hole_barrier_ev": 3.085, "percent_with_a_gap": 80.0}, "partly_crystallised": false, "strongest_bragg_peak_of_the_cations": 0.246, "mean_atom_of_the_channel_faces": {"bonds_to_insulator_anions": 2.0, "bonds_to_insulator_cations": 0.0, "bonds_along_the_face": 0.0, "share_with_under_four_bonds": 0.0}, "largest_force_left_ev_angstrom": 1.058, "quench_ps": 13.8, "structure_from_learned_potential": {"lattice_angstrom": [[8.708, 4.354, 0.0], [-4.354, 8.708, 0.0], [0.0, 0.0, 35.346]], "sites_fractional": [["Si", 0.9831, 0.9969, 0.367], ["Si", 0.2696, 0.0834, 0.3714], ["Si", 0.1966, 0.4002, 0.3681], ["Si", 0.4845, 0.4939, 0.3682], ["Si", 0.4098, 0.8052, 0.3685], ["Si", 0.6967, 0.9026, 0.3688], ["Si", 0.6225, 0.2237, 0.3762], ["Si", 0.9125, 0.303, 0.3675], ["Si", 0.7692, 0.5846, 0.3727], ["Si", 0.1221, 0.7211, 0.3715], ["C", 0.2475, 0.2459, 0.3396], ["C", 0.3462, 0.9503, 0.3382], ["C", 0.4475, 0.6494, 0.3381], ["C", 0.5497, 0.3491, 0.3389], ["C", 0.6458, 0.0585, 0.3414], ["C", 0.7492, 0.7453, 0.3409], ["C", 0.8468, 0.4523, 0.3391], ["C", 0.9484, 0.151, 0.3367], ["C", 0.0497, 0.8506, 0.3375], ["C", 0.1465, 0.5567, 0.3407], ["Si", 0.0996, 0.1989, 0.3075], ["Si", 0.1993, 0.9, 0.3072], ["Si", 0.2981, 0.6016, 0.3081], ["Si", 0.4001, 0.2956, 0.309], ["Si", 0.4982, 0.0051, 0.3094], ["Si", 0.5993, 0.6983, 0.3083], ["Si", 0.6982, 0.3995, 0.3079], ["Si", 0.7958, 0.1019, 0.3083], ["Si", 0.899, 0.7959, 0.3087], ["Si", 0.9974, 0.5043, 0.309], ["C", 0.15, 0.05, 0.2772], ["C", 0.45, 0.15, 0.2772], ["C", 0.35, 0.45, 0.2772], ["C", 0.65, 0.55, 0.2772], ["C", 0.55, 0.85, 0.2772], ["C", 0.85, 0.95, 0.2772], ["C", 0.75, 0.25, 0.2772], ["C", 0.05, 0.35, 0.2772], ["C", 0.95, 0.65, 0.2772], ["C", 0.25, 0.75, 0.2772], ["Si", 0.0, 0.0, 0.2464], ["Si", 0.3, 0.1, 0.2464], ["Si", 0.2, 0.4, 0.2464], ["Si", 0.5, 0.5, 0.2464], ["Si", 0.4, 0.8, 0.2464], ["Si", 0.7, 0.9, 0.2464], ["Si", 0.6, 0.2, 0.2464], ["Si", 0.9, 0.3, 0.2464], ["Si", 0.8, 0.6, 0.2464], ["Si", 0.1, 0.7, 0.2464], ["C", 0.25, 0.25, 0.2156], ["C", 0.35, 0.95, 0.2156], ["C", 0.45, 0.65, 0.2156], ["C", 0.55, 0.35, 0.2156], ["C", 0.65, 0.05, 0.2156], ["C", 0.75, 0.75, 0.2156], ["C", 0.85, 0.45, 0.2156], ["C", 0.95, 0.15, 0.2156], ["C", 0.05, 0.85, 0.2156], ["C", 0.15, 0.55, 0.2156], ["Si", 0.1, 0.2, 0.1848], ["Si", 0.2, 0.9, 0.1848], ["Si", 0.3, 0.6, 0.1848], ["Si", 0.4, 0.3, 0.1848], ["Si", 0.5, 1.0, 0.1848], ["Si", 0.6, 0.7, 0.1848], ["Si", 0.7, 0.4, 0.1848], ["Si", 0.8, 0.1, 0.1848], ["Si", 0.9, 0.8, 0.1848], ["Si", 1.0, 0.5, 0.1848], ["C", 0.15, 0.05, 0.154], ["C", 0.45, 0.15, 0.154], ["C", 0.35, 0.45, 0.154], ["C", 0.65, 0.55, 0.154], ["C", 0.55, 0.85, 0.154], ["C", 0.85, 0.95, 0.154], ["C", 0.75, 0.25, 0.154], ["C", 0.05, 0.35, 0.154], ["C", 0.95, 0.65, 0.154], ["C", 0.25, 0.75, 0.154], ["Si", 0.0, 0.0, 0.1232], ["Si", 0.3, 0.1, 0.1232], ["Si", 0.2, 0.4, 0.1232], ["Si", 0.5, 0.5, 0.1232], ["Si", 0.4, 0.8, 0.1232], ["Si", 0.7, 0.9, 0.1232], ["Si", 0.6, 0.2, 0.1232], ["Si", 0.9, 0.3, 0.1232], ["Si", 0.8, 0.6, 0.1232], ["Si", 0.1, 0.7, 0.1232], ["C", 0.25, 0.25, 0.0924], ["C", 0.35, 0.95, 0.0924], ["C", 0.45, 0.65, 0.0924], ["C", 0.55, 0.35, 0.0924], ["C", 0.65, 0.05, 0.0924], ["C", 0.75, 0.75, 0.0924], ["C", 0.85, 0.45, 0.0924], ["C", 0.95, 0.15, 0.0924], ["C", 0.05, 0.85, 0.0924], ["C", 0.15, 0.55, 0.0924], ["Si", 0.0965, 0.1965, 0.0602], ["Si", 0.2012, 0.8963, 0.0619], ["Si", 0.3018, 0.5966, 0.0622], ["Si", 0.4002, 0.2987, 0.0618], ["Si", 0.4998, 0.0009, 0.0618], ["Si", 0.5983, 0.7025, 0.0623], ["Si", 0.7, 0.4023, 0.0615], ["Si", 0.8036, 0.1029, 0.0603], ["Si", 0.9008, 0.8003, 0.0625], ["Si", 0.9991, 0.4973, 0.062], ["C", 0.1491, 0.0425, 0.0298], ["C", 0.4497, 0.1497, 0.0308], ["C", 0.3502, 0.4472, 0.0311], ["C", 0.6473, 0.5547, 0.0318], ["C", 0.5498, 0.8518, 0.0312], ["C", 0.854, 0.9492, 0.0302], ["C", 0.7528, 0.2556, 0.0287], ["C", 0.0449, 0.3475, 0.0287], ["C", 0.9502, 0.6493, 0.0329], ["C", 0.2532, 0.7443, 0.0318], ["Si", 0.0115, 0.9626, 0.9992], ["Si", 0.3007, 0.0954, 0.0006], ["Si", 0.2019, 0.3916, 0.001], ["Si", 0.4997, 0.5009, 0.0013], ["Si", 0.4006, 0.7982, 0.0014], ["Si", 0.6986, 0.9068, 0.0014], ["Si", 0.5987, 0.2034, 0.0008], ["Si", 0.8883, 0.3333, 0.9957], ["Si", 0.7946, 0.6188, 0.0031], ["Si", 0.1059, 0.6801, 0.0031], ["O", 0.8406, 0.9538, 0.3896], ["O", 0.0452, 0.1558, 0.8992], ["O", 0.3847, 0.1637, 0.8668], ["Y", 0.3705, 0.2353, 0.451], ["O", 0.4093, 0.4034, 0.6109], ["O", 0.969, 0.8506, 0.8321], ["P", 0.3871, 0.3632, 0.7062], ["O", 0.4852, 0.845, 0.8292], ["O", 0.4689, 0.9013, 0.6149], ["Y", 0.4006, 0.5272, 0.7834], ["O", 0.0429, 0.5432, 0.7519], ["O", 0.524, 0.2556, 0.5674], ["O", 0.907, 0.2691, 0.9535], ["O", 0.1535, 0.5389, 0.9799], ["P", 0.9739, 0.564, 0.5507], ["O", 0.8875, 0.9067, 0.5656], ["O", 0.9076, 0.0077, 0.781], ["O", 0.3589, 0.0882, 0.4078], ["O", 0.9268, 0.3499, 0.6178], ["P", 0.2549, 0.5003, 0.5121], ["O", 0.363, 0.0764, 0.5488], ["O", 0.8572, 0.5724, 0.4114], ["O", 0.9941, 0.6117, 0.5903], ["O", 0.8792, 0.6471, 0.5272], ["O", 0.25, 0.2439, 0.9801], ["O", 0.5539, 0.8507, 0.3901], ["P", 0.513, 0.1342, 0.5369], ["O", 0.4684, 0.0904, 0.8009], ["P", 0.9355, 0.8615, 0.7906], ["O", 0.3398, 0.4451, 0.3917], ["O", 0.0367, 0.59, 0.4626], ["O", 0.4525, 0.3422, 0.8164], ["O", 0.9311, 0.4081, 0.5489], ["O", 0.7812, 0.2546, 0.3916], ["O", 0.351, 0.9462, 0.9801], ["O", 0.1317, 0.5617, 0.5335], ["P", 0.5597, 0.9627, 0.8136], ["O", 0.8365, 0.7618, 0.6528], ["P", 0.3999, 0.7785, 0.4946], ["P", 0.4767, 0.41, 0.57], ["O", 0.4505, 0.6497, 0.9801], ["O", 0.1168, 0.014, 0.5491], ["O", 0.3916, 0.8328, 0.4564], ["O", 0.6497, 0.0542, 0.9808], ["O", 0.0487, 0.7986, 0.7639], ["O", 0.5023, 0.2025, 0.499], ["O", 0.0056, 0.3813, 0.6962], ["O", 0.0599, 0.8161, 0.9798], ["O", 0.3392, 0.6239, 0.4975], ["O", 0.1908, 0.4434, 0.8094], ["P", 0.3392, 0.5136, 0.6375], ["O", 0.2427, 0.4203, 0.7266], ["O", 0.2852, 0.8549, 0.5219], ["O", 0.2377, 0.3958, 0.4822], ["P", 0.9405, 0.6699, 0.4396], ["O", 0.9855, 0.0417, 0.9607], ["P", 0.9353, 0.1379, 0.9279], ["Y", 0.7597, 0.8378, 0.5142], ["O", 0.5813, 0.6588, 0.7668], ["O", 0.4133, 0.4875, 0.6763], ["O", 0.6845, 0.0191, 0.8336], ["O", 0.1903, 0.4959, 0.6406], ["O", 0.5494, 0.3527, 0.98], ["O", 0.5351, 0.7732, 0.515], ["O", 0.9159, 0.1625, 0.5689], ["Y", 0.899, 0.0713, 0.8476], ["O", 0.6118, 0.9202, 0.7699], ["O", 0.8069, 0.0851, 0.9094], ["O", 0.759, 0.5576, 0.6877], ["O", 0.8402, 0.4844, 0.9793], ["O", 0.7161, 0.7967, 0.7168], ["P", 0.6707, 0.778, 0.7587], ["O", 0.1175, 0.0447, 0.3902], ["O", 0.3815, 0.6567, 0.6235], ["O", 0.5843, 0.5116, 0.5649], ["P", 0.0833, 0.4042, 0.7311], ["O", 0.5775, 0.7288, 0.6628], ["O", 0.5442, 0.2604, 0.4139], ["P", 0.2465, 0.0123, 0.5234], ["O", 0.2716, 0.7552, 0.3905], ["O", 0.0218, 0.7511, 0.4072], ["P", 0.1203, 0.6845, 0.7388], ["O", 0.3698, 0.2293, 0.6892], ["P", 0.7281, 0.7043, 0.678], ["O", 0.2649, 0.6789, 0.7534], ["O", 0.8081, 0.7592, 0.7822], ["O", 0.9043, 0.0312, 0.5055], ["P", 0.9497, 0.0278, 0.546], ["O", 0.0049, 0.263, 0.8282], ["O", 0.4828, 0.3985, 0.7381], ["O", 0.2348, 0.0831, 0.4867], ["O", 0.6217, 0.0309, 0.5419], ["P", 0.3938, 0.2034, 0.8271], ["Y", 0.9664, 0.5504, 0.6504], ["P", 0.9919, 0.3028, 0.5816], ["O", 0.7476, 0.7607, 0.9802], ["P", 0.1256, 0.3051, 0.8051], ["O", 0.0554, 0.3498, 0.3903], ["P", 0.5241, 0.7611, 0.6184], ["O", 0.3473, 0.4302, 0.5439], ["O", 0.6187, 0.5455, 0.3914], ["O", 0.1407, 0.2895, 0.5768], ["O", 0.2417, 0.1921, 0.806], ["O", 0.0901, 0.697, 0.6979], ["O", 0.0651, 0.2916, 0.7618], ["O", 0.8391, 0.769, 0.4575]]}, "structure_after_r2scan": {"lattice_angstrom": [[8.708, 4.354, 0.0], [-4.354, 8.708, 0.0], [0.0, 0.0, 35.346]], "sites_fractional": [["Si", 0.9851, 0.9965, 0.3664], ["Si", 0.2708, 0.0861, 0.3713], ["Si", 0.1991, 0.3997, 0.3675], ["Si", 0.4869, 0.4941, 0.3674], ["Si", 0.4121, 0.8053, 0.3676], ["Si", 0.6987, 0.902, 0.368], ["Si", 0.6271, 0.2211, 0.3748], ["Si", 0.9156, 0.303, 0.3668], ["Si", 0.7714, 0.5859, 0.3723], ["Si", 0.1264, 0.7199, 0.3714], ["C", 0.2488, 0.2459, 0.3392], ["C", 0.3474, 0.9521, 0.3385], ["C", 0.4487, 0.6493, 0.3378], ["C", 0.551, 0.348, 0.3387], ["C", 0.6478, 0.0585, 0.341], ["C", 0.7504, 0.7448, 0.3405], ["C", 0.8488, 0.4534, 0.3392], ["C", 0.9503, 0.1505, 0.3364], ["C", 0.0508, 0.8487, 0.3378], ["C", 0.1491, 0.5569, 0.3407], ["Si", 0.1008, 0.199, 0.3073], ["Si", 0.2001, 0.9004, 0.3074], ["Si", 0.2991, 0.6018, 0.3079], ["Si", 0.4008, 0.2957, 0.3087], ["Si", 0.499, 0.0051, 0.3093], ["Si", 0.6004, 0.6983, 0.3081], ["Si", 0.6998, 0.3999, 0.3079], ["Si", 0.7975, 0.1021, 0.3081], ["Si", 0.9001, 0.7958, 0.3086], ["Si", 0.9989, 0.5046, 0.3089], ["C", 0.15, 0.05, 0.2772], ["C", 0.45, 0.15, 0.2772], ["C", 0.35, 0.45, 0.2772], ["C", 0.65, 0.55, 0.2772], ["C", 0.55, 0.85, 0.2772], ["C", 0.85, 0.95, 0.2772], ["C", 0.75, 0.25, 0.2772], ["C", 0.05, 0.35, 0.2772], ["C", 0.95, 0.65, 0.2772], ["C", 0.25, 0.75, 0.2772], ["Si", 0.0, 0.0, 0.2464], ["Si", 0.3, 0.1, 0.2464], ["Si", 0.2, 0.4, 0.2464], ["Si", 0.5, 0.5, 0.2464], ["Si", 0.4, 0.8, 0.2464], ["Si", 0.7, 0.9, 0.2464], ["Si", 0.6, 0.2, 0.2464], ["Si", 0.9, 0.3, 0.2464], ["Si", 0.8, 0.6, 0.2464], ["Si", 0.1, 0.7, 0.2464], ["C", 0.25, 0.25, 0.2156], ["C", 0.35, 0.95, 0.2156], ["C", 0.45, 0.65, 0.2156], ["C", 0.55, 0.35, 0.2156], ["C", 0.65, 0.05, 0.2156], ["C", 0.75, 0.75, 0.2156], ["C", 0.85, 0.45, 0.2156], ["C", 0.95, 0.15, 0.2156], ["C", 0.05, 0.85, 0.2156], ["C", 0.15, 0.55, 0.2156], ["Si", 0.1, 0.2, 0.1848], ["Si", 0.2, 0.9, 0.1848], ["Si", 0.3, 0.6, 0.1848], ["Si", 0.4, 0.3, 0.1848], ["Si", 0.5, 1.0, 0.1848], ["Si", 0.6, 0.7, 0.1848], ["Si", 0.7, 0.4, 0.1848], ["Si", 0.8, 0.1, 0.1848], ["Si", 0.9, 0.8, 0.1848], ["Si", 1.0, 0.5, 0.1848], ["C", 0.15, 0.05, 0.154], ["C", 0.45, 0.15, 0.154], ["C", 0.35, 0.45, 0.154], ["C", 0.65, 0.55, 0.154], ["C", 0.55, 0.85, 0.154], ["C", 0.85, 0.95, 0.154], ["C", 0.75, 0.25, 0.154], ["C", 0.05, 0.35, 0.154], ["C", 0.95, 0.65, 0.154], ["C", 0.25, 0.75, 0.154], ["Si", 0.0, 0.0, 0.1232], ["Si", 0.3, 0.1, 0.1232], ["Si", 0.2, 0.4, 0.1232], ["Si", 0.5, 0.5, 0.1232], ["Si", 0.4, 0.8, 0.1232], ["Si", 0.7, 0.9, 0.1232], ["Si", 0.6, 0.2, 0.1232], ["Si", 0.9, 0.3, 0.1232], ["Si", 0.8, 0.6, 0.1232], ["Si", 0.1, 0.7, 0.1232], ["C", 0.25, 0.25, 0.0924], ["C", 0.35, 0.95, 0.0924], ["C", 0.45, 0.65, 0.0924], ["C", 0.55, 0.35, 0.0924], ["C", 0.65, 0.05, 0.0924], ["C", 0.75, 0.75, 0.0924], ["C", 0.85, 0.45, 0.0924], ["C", 0.95, 0.15, 0.0924], ["C", 0.05, 0.85, 0.0924], ["C", 0.15, 0.55, 0.0924], ["Si", 0.0965, 0.1969, 0.0602], ["Si", 0.2006, 0.8968, 0.0616], ["Si", 0.3018, 0.5971, 0.0621], ["Si", 0.4002, 0.2988, 0.0616], ["Si", 0.4998, 0.0006, 0.0616], ["Si", 0.5984, 0.7021, 0.0621], ["Si", 0.7003, 0.4021, 0.0613], ["Si", 0.8034, 0.1022, 0.0603], ["Si", 0.9007, 0.7998, 0.0625], ["Si", 0.999, 0.4982, 0.062], ["C", 0.147, 0.0434, 0.029], ["C", 0.4496, 0.1496, 0.0306], ["C", 0.3504, 0.4475, 0.031], ["C", 0.6476, 0.5544, 0.0316], ["C", 0.5494, 0.8514, 0.0311], ["C", 0.853, 0.9482, 0.0305], ["C", 0.7539, 0.255, 0.0283], ["C", 0.0457, 0.3487, 0.0291], ["C", 0.9501, 0.6493, 0.0326], ["C", 0.2529, 0.7446, 0.0317], ["Si", 0.0079, 0.9619, 0.9993], ["Si", 0.3004, 0.0953, 0.0005], ["Si", 0.202, 0.3926, 0.0012], ["Si", 0.4998, 0.5011, 0.0012], ["Si", 0.4003, 0.7979, 0.0012], ["Si", 0.6984, 0.9058, 0.0015], ["Si", 0.5988, 0.2031, 0.0006], ["Si", 0.8913, 0.3343, 0.9966], ["Si", 0.7949, 0.6178, 0.0029], ["Si", 0.1059, 0.681, 0.003], ["O", 0.8431, 0.9506, 0.389], ["O", 0.0525, 0.1407, 0.9005], ["O", 0.4067, 0.1513, 0.8704], ["Y", 0.3872, 0.247, 0.4501], ["O", 0.4312, 0.394, 0.6152], ["O", 0.9891, 0.8532, 0.833], ["P", 0.4038, 0.3575, 0.7136], ["O", 0.4961, 0.8357, 0.8279], ["O", 0.5211, 0.858, 0.6052], ["Y", 0.4236, 0.5334, 0.7931], ["O", 0.0598, 0.5399, 0.7552], ["O", 0.5747, 0.2843, 0.5683], ["O", 0.9262, 0.271, 0.9542], ["O", 0.153, 0.5392, 0.9799], ["P", 0.022, 0.5826, 0.5548], ["O", 0.934, 0.9246, 0.5694], ["O", 0.9287, 0.0099, 0.7809], ["O", 0.3538, 0.0988, 0.409], ["O", 0.9585, 0.3596, 0.6186], ["P", 0.2995, 0.5241, 0.5153], ["O", 0.4144, 0.0988, 0.5519], ["O", 0.8537, 0.5807, 0.4124], ["O", 0.0414, 0.6205, 0.5955], ["O", 0.9249, 0.6677, 0.5329], ["O", 0.2491, 0.2445, 0.98], ["O", 0.5558, 0.8513, 0.3891], ["P", 0.5571, 0.1638, 0.5361], ["O", 0.4856, 0.0879, 0.8036], ["P", 0.9566, 0.8656, 0.7918], ["O", 0.3435, 0.4421, 0.3915], ["O", 0.0362, 0.5735, 0.4633], ["O", 0.4706, 0.3388, 0.8218], ["O", 0.9832, 0.426, 0.5506], ["O", 0.7847, 0.2533, 0.3905], ["O", 0.3504, 0.9461, 0.98], ["O", 0.1783, 0.5898, 0.5369], ["P", 0.574, 0.9565, 0.8152], ["O", 0.8557, 0.7565, 0.6547], ["P", 0.4542, 0.7974, 0.5001], ["P", 0.5098, 0.4268, 0.5766], ["O", 0.45, 0.6495, 0.9799], ["O", 0.1684, 0.0287, 0.5547], ["O", 0.4509, 0.8557, 0.4623], ["O", 0.6504, 0.0536, 0.9806], ["O", 0.068, 0.7972, 0.7649], ["O", 0.5305, 0.2365, 0.4999], ["O", 0.0147, 0.3768, 0.7004], ["O", 0.0605, 0.8171, 0.9797], ["O", 0.3878, 0.6438, 0.5008], ["O", 0.2121, 0.4428, 0.8121], ["P", 0.3593, 0.4924, 0.6438], ["O", 0.2543, 0.4165, 0.7267], ["O", 0.3386, 0.8721, 0.5274], ["O", 0.2772, 0.418, 0.4867], ["P", 0.949, 0.6641, 0.4405], ["O", 0.9639, 0.0312, 0.9597], ["P", 0.9372, 0.1401, 0.9287], ["Y", 0.8079, 0.8554, 0.5156], ["O", 0.6036, 0.6551, 0.7682], ["O", 0.439, 0.4772, 0.6814], ["O", 0.7009, 0.005, 0.8351], ["O", 0.2115, 0.4788, 0.6471], ["O", 0.5493, 0.3528, 0.9799], ["O", 0.5861, 0.7852, 0.5218], ["O", 0.9631, 0.1803, 0.5683], ["Y", 0.9135, 0.0736, 0.8507], ["O", 0.6266, 0.9185, 0.7707], ["O", 0.8071, 0.1103, 0.9068], ["O", 0.7844, 0.5541, 0.6922], ["O", 0.8403, 0.4828, 0.979], ["O", 0.7295, 0.7961, 0.7177], ["P", 0.6892, 0.7774, 0.7609], ["O", 0.1193, 0.0433, 0.3896], ["O", 0.3956, 0.6416, 0.628], ["O", 0.6073, 0.5415, 0.5823], ["P", 0.0975, 0.3999, 0.7345], ["O", 0.5998, 0.7091, 0.6635], ["O", 0.5546, 0.2533, 0.4139], ["P", 0.296, 0.0282, 0.528], ["O", 0.2762, 0.7559, 0.3905], ["O", 0.0341, 0.7428, 0.4091], ["P", 0.1413, 0.6786, 0.7423], ["O", 0.397, 0.2228, 0.6963], ["P", 0.7548, 0.6989, 0.6817], ["O", 0.2846, 0.67, 0.7577], ["O", 0.8285, 0.7622, 0.7827], ["O", 0.9648, 0.0362, 0.5077], ["P", 0.0018, 0.0398, 0.5488], ["O", 0.0229, 0.266, 0.8316], ["O", 0.4912, 0.4011, 0.7461], ["O", 0.2759, 0.0948, 0.4912], ["O", 0.6702, 0.0642, 0.5388], ["P", 0.413, 0.1982, 0.8315], ["Y", 0.9923, 0.5467, 0.6538], ["P", 0.0349, 0.3174, 0.5833], ["O", 0.7479, 0.7601, 0.98], ["P", 0.1457, 0.3044, 0.809], ["O", 0.0576, 0.3506, 0.3897], ["P", 0.536, 0.7243, 0.623], ["O", 0.3926, 0.4545, 0.548], ["O", 0.621, 0.5441, 0.3907], ["O", 0.1848, 0.3063, 0.582], ["O", 0.2598, 0.1903, 0.8105], ["O", 0.1157, 0.6876, 0.7008], ["O", 0.0869, 0.2881, 0.7654], ["O", 0.8601, 0.771, 0.4605]]}, "definitions": "The barrier for holes is the channel's valence edge less the insulator's, and that for electrons is the insulator's conduction edge less the channel's. By our own rule, the glass's valence edge passes over one filled level for every 20 anions, which in oxides usually puts it 0.2 to 0.7 eV under the highest, and with nitrogen can put it further. Its conduction edge passes over up to as many empty levels that are spread over fewer than ten atoms.", "run_times": ["r²SCAN and HSE06 on the channel's crystal in our DFT code (8 atoms): 9 s on 16 vCPUs (AMD EPYC).", "melt, quench and vibrations of the glass with PET-MAD, 6 runs (112 atoms): 2,803 to 3,543 s each on 4 vCPUs (AMD EPYC).", "r²SCAN relaxation of the glass in our DFT code, 6 runs (112 atoms): 217 to 678 s each on 16 vCPUs (AMD EPYC).", "levels of the glass in our DFT code, once with HSE06 and twice with dielectric-dependent PBE0, 6 runs (112 atoms): 293 to 518 s each on 16 vCPUs (AMD EPYC, Intel Xeon).", "melt and quench of the insulator on the channel with PET-MAD, 10 runs (236 atoms): 594 to 3,563 s each on 16 vCPUs (AMD EPYC, Intel Xeon).", "r²SCAN relaxation of the stack in our DFT code, 10 runs (236 atoms): 132 to 321 s each on 16 vCPUs (AMD EPYC)."]}